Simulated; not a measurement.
{"material": "amorphous Hf₀.₆P₀.₄O₂.₂ on GaN", "family": "amorphous insulators on GaN and silicon carbide", "design": {"channel": "GaN", "host": "Hf", "guest": "P", "share": 0.4, "nitrogen": 0}, "what": "one periodic stack of amorphous Hf₀.₆P₀.₄O₂.₂ and GaN(0001), with two interfaces", "formula": "Ga120Hf21H18N120O86P14", "method": "Quenched from the melt with the learned potential PET-MAD, and partly relaxed in r²SCAN with the channel's inner planes held. The barriers use this stack's line-up, HSE06 edges for the channel, and dielectric-dependent PBE0 edges for the vibrating glass. The channel is two mirrored halves, whose backs are capped with hydrogen and face each other across a gap.", "check_against_measurements": {"summary": "Barriers for holes were compared with 18 photoemission values from three groups, mostly of simple oxides on GaN. A change of insulator within one group's values was 0.63 eV off, against 1.03 eV for predicting no change, but among the metal oxides alone it was hardly better than predicting no change. Barriers for electrons failed the same check (1.6 eV off, no better than no change), and oxynitrides, the interface's own dipole and the other properties are unchecked.", "properties": {"barrier for holes": {"bar": "missed, with an error in a change of 0.63 eV, where 0.5 was allowed and predicting no change gives 1.03", "least_change_taken_as_resolved": "0.65 eV"}}, "failed": {"barrier for electrons": "an error in a change of 1.63 eV, against a bar of 0.50 and 1.60 for predicting no change"}}, "known_limit": "Against 12 measured cases on GaN and SiC, ten of this method's conduction edges were within about 0.8 eV, as often high as low. MgO's was about 3 eV too low, and that of an oxide of Al and Ti 1.5 eV too high. So a change in the barrier for electrons between insulators was no better than predicting none.", "caveats": ["By our own rule, a cell is partly crystallised if its cations' strongest Bragg peak is over half a perfect crystal's. Glassy ones have 0.15 to 0.4 of it, and some lie between.", "The hybrid's gaps of these glasses can miss those of real films by about 2 eV either way. Silica's is 9.9 eV against a measured 8.9 (Afanas'ev and Stesmans, 2000), and MgO's barriers on GaN are 2.3 eV for holes and 0.1 for electrons, against a measured 1.2 and 2.8 (Supardan and colleagues, 2019)."], "against_photoemission": "This very pair wasn't compared. In the check's HfO₂ on GaN, the barrier for holes is 0.31 eV above the median of 2 series of measurements (whose values span 1.3 eV). This design may miss by another amount.", "quench_ps": 13.8, "partly_crystallised": false, "strongest_bragg_peak_of_the_cations": 0.214, "barriers_ev": {"electrons": 2.758, "holes": 1.66}, "r2scan_gap_at_one_k_point_ev": 2.185, "largest_force_left_ev_angstrom": 0.103, "structure_from_learned_potential": {"lattice_angstrom": [[9.567, 5.524, 0.0], [-9.567, 5.524, 0.0], [0.0, 0.0, 46.528]], "sites_fractional": [["Ga", 0.9942, 0.5011, 0.6042], ["Ga", 0.1781, 0.8329, 0.6027], ["Ga", 0.0021, 0.9994, 0.6018], ["Ga", 0.1662, 0.3369, 0.6019], ["Ga", 0.3361, 0.6629, 0.6012], ["Ga", 0.3263, 0.1603, 0.6037], ["Ga", 0.4953, 0.492, 0.6072], ["Ga", 0.6674, 0.8313, 0.6009], ["Ga", 0.5049, 0.0004, 0.6004], ["Ga", 0.6605, 0.3281, 0.6039], ["Ga", 0.8294, 0.6627, 0.6012], ["Ga", 0.8351, 0.1614, 0.6022], ["N", 0.1664, 0.6624, 0.5898], ["N", 0.3366, 0.9994, 0.5884], ["N", 0.1637, 0.1681, 0.5888], ["N", 0.3384, 0.5001, 0.5887], ["N", 0.5016, 0.8315, 0.5877], ["N", 0.4928, 0.3273, 0.59], ["N", 0.6606, 0.6599, 0.5898], ["N", 0.8351, 0.9965, 0.5873], ["N", 0.6708, 0.1668, 0.5894], ["N", 0.8274, 0.4943, 0.5887], ["N", 0.0061, 0.8307, 0.5908], ["N", 0.9959, 0.3351, 0.5899], ["Ga", 0.1663, 0.6656, 0.5474], ["Ga", 0.3337, 0.0005, 0.5468], ["Ga", 0.1666, 0.1672, 0.5471], ["Ga", 0.3353, 0.5001, 0.5473], ["Ga", 0.5004, 0.833, 0.5464], ["Ga", 0.4989, 0.3332, 0.5481], ["Ga", 0.6644, 0.6646, 0.5476], ["Ga", 0.8336, 0.9998, 0.5463], ["Ga", 0.6678, 0.1676, 0.5472], ["Ga", 0.8324, 0.4983, 0.5472], ["Ga", 0.0011, 0.8331, 0.5475], ["Ga", 0.9994, 0.334, 0.5476], ["N", 0.0, 0.5, 0.5334], ["N", 0.1667, 0.8333, 0.5334], ["N", 0.0, 0.0, 0.5334], ["N", 0.1667, 0.3333, 0.5334], ["N", 0.3333, 0.6667, 0.5334], ["N", 0.3333, 0.1667, 0.5334], ["N", 0.5, 0.5, 0.5334], ["N", 0.6667, 0.8333, 0.5334], ["N", 0.5, 0.0, 0.5334], ["N", 0.6667, 0.3333, 0.5334], ["N", 0.8333, 0.6667, 0.5334], ["N", 0.8333, 0.1667, 0.5334], ["Ga", 0.0, 0.5, 0.4914], ["Ga", 0.1667, 0.8333, 0.4914], ["Ga", 0.0, 0.0, 0.4914], ["Ga", 0.1667, 0.3333, 0.4914], ["Ga", 0.3333, 0.6667, 0.4914], ["Ga", 0.3333, 0.1667, 0.4914], ["Ga", 0.5, 0.5, 0.4914], ["Ga", 0.6667, 0.8333, 0.4914], ["Ga", 0.5, 0.0, 0.4914], ["Ga", 0.6667, 0.3333, 0.4914], ["Ga", 0.8333, 0.6667, 0.4914], ["Ga", 0.8333, 0.1667, 0.4914], ["N", 0.1667, 0.6667, 0.4776], ["N", 0.3333, 1.0, 0.4776], ["N", 0.1667, 0.1667, 0.4776], ["N", 0.3333, 0.5, 0.4776], ["N", 0.5, 0.8333, 0.4776], ["N", 0.5, 0.3333, 0.4776], ["N", 0.6667, 0.6667, 0.4776], ["N", 0.8333, 1.0, 0.4776], ["N", 0.6667, 0.1667, 0.4776], ["N", 0.8333, 0.5, 0.4776], ["N", 0.0, 0.8333, 0.4776], ["N", 1.0, 0.3333, 0.4776], ["Ga", 0.1667, 0.6667, 0.4356], ["Ga", 0.3333, 1.0, 0.4356], ["Ga", 0.1667, 0.1667, 0.4356], ["Ga", 0.3333, 0.5, 0.4356], ["Ga", 0.5, 0.8333, 0.4356], ["Ga", 0.5, 0.3333, 0.4356], ["Ga", 0.6667, 0.6667, 0.4356], ["Ga", 0.8333, 1.0, 0.4356], ["Ga", 0.6667, 0.1667, 0.4356], ["Ga", 0.8333, 0.5, 0.4356], ["Ga", 0.0, 0.8333, 0.4356], ["Ga", 1.0, 0.3333, 0.4356], ["N", 0.0, 0.5, 0.4218], ["N", 0.1667, 0.8333, 0.4218], ["N", 0.0, 0.0, 0.4218], ["N", 0.1667, 0.3333, 0.4218], ["N", 0.3333, 0.6667, 0.4218], ["N", 0.3333, 0.1667, 0.4218], ["N", 0.5, 0.5, 0.4218], ["N", 0.6667, 0.8333, 0.4218], ["N", 0.5, 0.0, 0.4218], ["N", 0.6667, 0.3333, 0.4218], ["N", 0.8333, 0.6667, 0.4218], ["N", 0.8333, 0.1667, 0.4218], ["Ga", 0.0, 0.5, 0.3797], ["Ga", 0.1667, 0.8333, 0.3797], ["Ga", 0.0, 0.0, 0.3797], ["Ga", 0.1667, 0.3333, 0.3797], ["Ga", 0.3333, 0.6667, 0.3797], ["Ga", 0.3333, 0.1667, 0.3797], ["Ga", 0.5, 0.5, 0.3797], ["Ga", 0.6667, 0.8333, 0.3797], ["Ga", 0.5, 0.0, 0.3797], ["Ga", 0.6667, 0.3333, 0.3797], ["Ga", 0.8333, 0.6667, 0.3797], ["Ga", 0.8333, 0.1667, 0.3797], ["N", 0.1667, 0.6667, 0.366], ["N", 0.3333, 1.0, 0.366], ["N", 0.1667, 0.1667, 0.366], ["N", 0.3333, 0.5, 0.366], ["N", 0.5, 0.8333, 0.366], ["N", 0.5, 0.3333, 0.366], ["N", 0.6667, 0.6667, 0.366], ["N", 0.8333, 1.0, 0.366], ["N", 0.6667, 0.1667, 0.366], ["N", 0.8333, 0.5, 0.366], ["N", 0.0, 0.8333, 0.366], ["N", 1.0, 0.3333, 0.366], ["H", 0.3333, 1.0, 0.3441], ["H", 0.1667, 0.1667, 0.3441], ["H", 0.3333, 0.5, 0.3441], ["H", 0.5, 0.8333, 0.3441], ["H", 0.6667, 0.6667, 0.3441], ["H", 0.6667, 0.1667, 0.3441], ["H", 0.8333, 0.5, 0.3441], ["H", 0.0, 0.8333, 0.3441], ["H", 1.0, 0.3333, 0.3441], ["Ga", 0.9876, 0.4956, 0.0007], ["Ga", 0.1661, 0.8346, 0.0022], ["Ga", 0.0078, 0.0123, 0.9997], ["Ga", 0.1686, 0.3369, 0.9996], ["Ga", 0.336, 0.6759, 0.0029], ["Ga", 0.3339, 0.1696, 0.0041], ["Ga", 0.5016, 0.5074, 0.0004], ["Ga", 0.6768, 0.8483, 0.9992], ["Ga", 0.5077, 0.9976, 0.9957], ["Ga", 0.6666, 0.3359, 0.001], ["Ga", 0.8329, 0.6714, 0.0025], ["Ga", 0.8347, 0.1667, 0.9949], ["N", 0.1589, 0.6623, 0.0138], ["N", 0.3373, 0.0004, 0.0131], ["N", 0.171, 0.1748, 0.0153], ["N", 0.333, 0.5046, 0.0132], ["N", 0.5013, 0.834, 0.0162], ["N", 0.5031, 0.3405, 0.0145], ["N", 0.667, 0.674, 0.0135], ["N", 0.843, 0.0116, 0.0137], ["N", 0.6702, 0.1703, 0.0114], ["N", 0.8273, 0.5021, 0.0154], ["N", 0.002, 0.8409, 0.0139], ["N", 0.9992, 0.3336, 0.0126], ["Ga", 0.1653, 0.6653, 0.056], ["Ga", 0.3354, 0.9994, 0.0555], ["Ga", 0.1663, 0.1675, 0.0566], ["Ga", 0.3329, 0.5002, 0.0557], ["Ga", 0.5009, 0.8343, 0.0565], ["Ga", 0.5016, 0.3352, 0.0564], ["Ga", 0.6663, 0.6684, 0.0557], ["Ga", 0.8345, 0.0022, 0.0553], ["Ga", 0.6676, 0.1659, 0.0543], ["Ga", 0.8325, 0.4998, 0.0567], ["Ga", 0.0004, 0.8351, 0.056], ["Ga", 0.9989, 0.3318, 0.0548], ["N", 0.0, 0.5, 0.0696], ["N", 0.1667, 0.8333, 0.0696], ["N", 0.0, 0.0, 0.0696], ["N", 0.1667, 0.3333, 0.0696], ["N", 0.3333, 0.6667, 0.0696], ["N", 0.3333, 0.1667, 0.0696], ["N", 0.5, 0.5, 0.0696], ["N", 0.6667, 0.8333, 0.0696], ["N", 0.5, 0.0, 0.0696], ["N", 0.6667, 0.3333, 0.0696], ["N", 0.8333, 0.6667, 0.0696], ["N", 0.8333, 0.1667, 0.0696], ["Ga", 0.0, 0.5, 0.1116], ["Ga", 0.1667, 0.8333, 0.1116], ["Ga", 0.0, 0.0, 0.1116], ["Ga", 0.1667, 0.3333, 0.1116], ["Ga", 0.3333, 0.6667, 0.1116], ["Ga", 0.3333, 0.1667, 0.1116], ["Ga", 0.5, 0.5, 0.1116], ["Ga", 0.6667, 0.8333, 0.1116], ["Ga", 0.5, 0.0, 0.1116], ["Ga", 0.6667, 0.3333, 0.1116], ["Ga", 0.8333, 0.6667, 0.1116], ["Ga", 0.8333, 0.1667, 0.1116], ["N", 0.1667, 0.6667, 0.1254], ["N", 0.3333, 1.0, 0.1254], ["N", 0.1667, 0.1667, 0.1254], ["N", 0.3333, 0.5, 0.1254], ["N", 0.5, 0.8333, 0.1254], ["N", 0.5, 0.3333, 0.1254], ["N", 0.6667, 0.6667, 0.1254], ["N", 0.8333, 1.0, 0.1254], ["N", 0.6667, 0.1667, 0.1254], ["N", 0.8333, 0.5, 0.1254], ["N", 0.0, 0.8333, 0.1254], ["N", 1.0, 0.3333, 0.1254], ["Ga", 0.1667, 0.6667, 0.1675], ["Ga", 0.3333, 1.0, 0.1675], ["Ga", 0.1667, 0.1667, 0.1675], ["Ga", 0.3333, 0.5, 0.1675], ["Ga", 0.5, 0.8333, 0.1675], ["Ga", 0.5, 0.3333, 0.1675], ["Ga", 0.6667, 0.6667, 0.1675], ["Ga", 0.8333, 1.0, 0.1675], ["Ga", 0.6667, 0.1667, 0.1675], ["Ga", 0.8333, 0.5, 0.1675], ["Ga", 0.0, 0.8333, 0.1675], ["Ga", 1.0, 0.3333, 0.1675], ["N", 0.0, 0.5, 0.1812], ["N", 0.1667, 0.8333, 0.1812], ["N", 0.0, 0.0, 0.1812], ["N", 0.1667, 0.3333, 0.1812], ["N", 0.3333, 0.6667, 0.1812], ["N", 0.3333, 0.1667, 0.1812], ["N", 0.5, 0.5, 0.1812], ["N", 0.6667, 0.8333, 0.1812], ["N", 0.5, 0.0, 0.1812], ["N", 0.6667, 0.3333, 0.1812], ["N", 0.8333, 0.6667, 0.1812], ["N", 0.8333, 0.1667, 0.1812], ["Ga", 0.0, 0.5, 0.2233], ["Ga", 0.1667, 0.8333, 0.2233], ["Ga", 0.0, 0.0, 0.2233], ["Ga", 0.1667, 0.3333, 0.2233], ["Ga", 0.3333, 0.6667, 0.2233], ["Ga", 0.3333, 0.1667, 0.2233], ["Ga", 0.5, 0.5, 0.2233], ["Ga", 0.6667, 0.8333, 0.2233], ["Ga", 0.5, 0.0, 0.2233], ["Ga", 0.6667, 0.3333, 0.2233], ["Ga", 0.8333, 0.6667, 0.2233], ["Ga", 0.8333, 0.1667, 0.2233], ["N", 0.1667, 0.6667, 0.237], ["N", 0.3333, 1.0, 0.237], ["N", 0.1667, 0.1667, 0.237], ["N", 0.3333, 0.5, 0.237], ["N", 0.5, 0.8333, 0.237], ["N", 0.5, 0.3333, 0.237], ["N", 0.6667, 0.6667, 0.237], ["N", 0.8333, 1.0, 0.237], ["N", 0.6667, 0.1667, 0.237], ["N", 0.8333, 0.5, 0.237], ["N", 0.0, 0.8333, 0.237], ["N", 1.0, 0.3333, 0.237], ["H", 0.3333, 1.0, 0.259], ["H", 0.1667, 0.1667, 0.259], ["H", 0.3333, 0.5, 0.259], ["H", 0.5, 0.8333, 0.259], ["H", 0.6667, 0.6667, 0.259], ["H", 0.6667, 0.1667, 0.259], ["H", 0.8333, 0.5, 0.259], ["H", 0.0, 0.8333, 0.259], ["H", 1.0, 0.3333, 0.259], ["P", 0.0393, 0.9826, 0.731], ["Hf", 0.6369, 0.3694, 0.7911], ["Hf", 0.1018, 0.651, 0.8946], ["O", 0.8444, 0.8998, 0.9106], ["O", 0.3589, 0.22, 0.9645], ["Hf", 0.5195, 0.0399, 0.7058], ["O", 0.1869, 0.5469, 0.8787], ["O", 0.2819, 0.2281, 0.8786], ["Hf", 0.1623, 0.9583, 0.6698], ["O", 0.8415, 0.2053, 0.8749], ["O", 0.3652, 0.7005, 0.6409], ["O", 0.9946, 0.4757, 0.782], ["O", 0.1261, 0.2868, 0.844], ["O", 0.3583, 0.2857, 0.6882], ["O", 0.4121, 0.3916, 0.741], ["O", 0.9283, 0.4499, 0.9089], ["O", 0.4109, 0.848, 0.6848], ["O", 0.5022, 0.9728, 0.64], ["O", 0.5621, 0.7199, 0.9253], ["O", 0.1783, 0.0589, 0.7475], ["O", 0.9085, 0.4361, 0.964], ["O", 0.3111, 0.9383, 0.7889], ["O", 0.6545, 0.0584, 0.91], ["O", 0.7214, 0.4943, 0.7561], ["O", 0.1822, 0.3872, 0.6388], ["O", 0.6528, 0.5473, 0.9201], ["O", 0.9504, 0.2339, 0.7928], ["O", 0.8205, 0.7659, 0.7825], ["O", 0.5646, 0.6566, 0.7462], ["O", 0.314, 0.0192, 0.6989], ["O", 0.3772, 0.5479, 0.7061], ["Hf", 0.583, 0.3909, 0.6739], ["P", 0.9034, 0.3131, 0.7735], ["O", 0.8313, 0.9807, 0.6845], ["O", 0.0802, 0.0306, 0.6994], ["O", 0.1333, 0.8115, 0.8684], ["P", 0.2382, 0.7479, 0.9465], ["Hf", 0.362, 0.1964, 0.7256], ["O", 0.9547, 0.0357, 0.8659], ["Hf", 0.0101, 0.3527, 0.9369], ["O", 0.0085, 0.7509, 0.6725], ["P", 0.5263, 0.5478, 0.832], ["O", 0.8025, 0.632, 0.64], ["O", 0.3826, 0.8071, 0.8356], ["O", 0.5424, 0.4858, 0.8037], ["Hf", 0.9112, 0.1588, 0.7113], ["O", 0.4655, 0.9705, 0.7457], ["Hf", 0.2703, 0.3972, 0.6746], ["O", 0.2745, 0.811, 0.9164], ["O", 0.6246, 0.3312, 0.9573], ["O", 0.6204, 0.712, 0.8285], ["Hf", 0.8658, 0.8495, 0.8195], ["O", 0.4713, 0.0717, 0.9583], ["O", 0.6466, 0.2585, 0.8863], ["Hf", 0.1461, 0.0156, 0.8679], ["Hf", 0.9607, 0.8531, 0.9407], ["Hf", 0.7625, 0.6745, 0.7457], ["O", 0.3801, 0.5225, 0.839], ["Hf", 0.2131, 0.2034, 0.9296], ["O", 0.8035, 0.9917, 0.82], ["P", 0.8262, 0.8987, 0.8776], ["O", 0.9797, 0.5478, 0.6427], ["O", 0.5609, 0.0056, 0.7957], ["O", 0.6268, 0.9544, 0.9717], ["O", 0.3563, 0.7677, 0.9662], ["O", 0.0707, 0.9338, 0.8263], ["Hf", 0.8156, 0.511, 0.9342], ["Hf", 0.2386, 0.8576, 0.8292], ["P", 0.3814, 0.837, 0.6528], ["O", 0.6867, 0.89, 0.8726], ["O", 0.8619, 0.6629, 0.9638], ["P", 0.8325, 0.9829, 0.6523], ["O", 0.43, 0.2125, 0.918], ["O", 0.6032, 0.0583, 0.8561], ["O", 0.0787, 0.0397, 0.9614], ["O", 0.4752, 0.4601, 0.6469], ["O", 0.1188, 0.0053, 0.9113], ["P", 0.9014, 0.6077, 0.6601], ["O", 0.7174, 0.119, 0.7046], ["O", 0.7994, 0.864, 0.9623], ["O", 0.8034, 0.5073, 0.6828], ["O", 0.3318, 0.0539, 0.8518], ["O", 0.9343, 0.3008, 0.7425], ["O", 0.6997, 0.8563, 0.6403], ["O", 0.1087, 0.2859, 0.9079], ["O", 0.9498, 0.4047, 0.834], ["P", 0.4774, 0.2043, 0.9484], ["O", 0.0827, 0.6612, 0.8182], ["P", 0.5289, 0.5666, 0.9292], ["O", 0.1477, 0.5902, 0.9395], ["Hf", 0.5848, 0.8992, 0.8322], ["O", 0.164, 0.329, 0.9597], ["O", 0.9649, 0.9756, 0.6417], ["P", 0.4581, 0.023, 0.7763], ["O", 0.3964, 0.4672, 0.9115], ["O", 0.2433, 0.8391, 0.6444], ["O", 0.1535, 0.8107, 0.9613], ["O", 0.5568, 0.4742, 0.8574], ["O", 0.8462, 0.1219, 0.6411], ["Hf", 0.9349, 0.2053, 0.8366], ["Hf", 0.4839, 0.2582, 0.8647], ["O", 0.482, 0.1746, 0.7694], ["P", 0.4833, 0.5354, 0.7252], ["O", 0.2499, 0.0889, 0.6388], ["Hf", 0.692, 0.9271, 0.9354], ["O", 0.9551, 0.6951, 0.9146], ["O", 0.5563, 0.2653, 0.8271], ["O", 0.0883, 0.2924, 0.6938], ["O", 0.6061, 0.5463, 0.7063], ["O", 0.9627, 0.8226, 0.7319], ["O", 0.84, 0.7825, 0.863], ["O", 0.7541, 0.275, 0.7796], ["O", 0.8238, 0.5163, 0.8117], ["O", 0.6229, 0.3044, 0.6421], ["Hf", 0.2536, 0.4145, 0.8738], ["O", 0.8675, 0.1707, 0.954], ["P", 0.6876, 0.145, 0.8825], ["P", 0.961, 0.5158, 0.8132], ["O", 0.4952, 0.5274, 0.961], ["O", 0.5483, 0.2401, 0.707], ["O", 0.9401, 0.0357, 0.7404]]}, "structure_after_r2scan": {"lattice_angstrom": [[9.567, 5.524, 0.0], [-9.567, 5.524, 0.0], [0.0, 0.0, 46.528]], "sites_fractional": [["Ga", 0.9941, 0.5003, 0.6047], ["Ga", 0.1781, 0.8336, 0.6028], ["Ga", 0.0029, 1.0, 0.6021], ["Ga", 0.1659, 0.3387, 0.6014], ["Ga", 0.3354, 0.6624, 0.6021], ["Ga", 0.3263, 0.1599, 0.6032], ["Ga", 0.4962, 0.494, 0.6064], ["Ga", 0.6682, 0.832, 0.6014], ["Ga", 0.5042, 0.9996, 0.6006], ["Ga", 0.6594, 0.3279, 0.6043], ["Ga", 0.8292, 0.662, 0.601], ["Ga", 0.8357, 0.1623, 0.6021], ["N", 0.1661, 0.6622, 0.5901], ["N", 0.337, 0.9989, 0.5882], ["N", 0.1635, 0.1692, 0.5889], ["N", 0.3388, 0.5015, 0.5885], ["N", 0.5017, 0.8309, 0.5882], ["N", 0.493, 0.328, 0.5899], ["N", 0.6621, 0.6619, 0.5896], ["N", 0.8358, 0.9969, 0.5875], ["N", 0.6702, 0.1665, 0.5898], ["N", 0.8273, 0.4937, 0.5889], ["N", 0.0059, 0.831, 0.5909], ["N", 0.9948, 0.3351, 0.5895], ["Ga", 0.1663, 0.6655, 0.5476], ["Ga", 0.3338, 0.0003, 0.5467], ["Ga", 0.1665, 0.1675, 0.5471], ["Ga", 0.3354, 0.5006, 0.5471], ["Ga", 0.5003, 0.8328, 0.5467], ["Ga", 0.499, 0.3333, 0.548], ["Ga", 0.6646, 0.6651, 0.5475], ["Ga", 0.8336, 0.9998, 0.5464], ["Ga", 0.6677, 0.1676, 0.5474], ["Ga", 0.8323, 0.4981, 0.5473], ["Ga", 0.0011, 0.8332, 0.5475], ["Ga", 0.999, 0.334, 0.5475], ["N", 0.0, 0.5, 0.5334], ["N", 0.1667, 0.8333, 0.5334], ["N", 0.0, 0.0, 0.5334], ["N", 0.1667, 0.3333, 0.5334], ["N", 0.3333, 0.6667, 0.5334], ["N", 0.3333, 0.1667, 0.5334], ["N", 0.5, 0.5, 0.5334], ["N", 0.6667, 0.8333, 0.5334], ["N", 0.5, 0.0, 0.5334], ["N", 0.6667, 0.3333, 0.5334], ["N", 0.8333, 0.6667, 0.5334], ["N", 0.8333, 0.1667, 0.5334], ["Ga", 0.0, 0.5, 0.4914], ["Ga", 0.1667, 0.8333, 0.4914], ["Ga", 0.0, 0.0, 0.4914], ["Ga", 0.1667, 0.3333, 0.4914], ["Ga", 0.3333, 0.6667, 0.4914], ["Ga", 0.3333, 0.1667, 0.4914], ["Ga", 0.5, 0.5, 0.4914], ["Ga", 0.6667, 0.8333, 0.4914], ["Ga", 0.5, 0.0, 0.4914], ["Ga", 0.6667, 0.3333, 0.4914], ["Ga", 0.8333, 0.6667, 0.4914], ["Ga", 0.8333, 0.1667, 0.4914], ["N", 0.1667, 0.6667, 0.4776], ["N", 0.3333, 1.0, 0.4776], ["N", 0.1667, 0.1667, 0.4776], ["N", 0.3333, 0.5, 0.4776], ["N", 0.5, 0.8333, 0.4776], ["N", 0.5, 0.3333, 0.4776], ["N", 0.6667, 0.6667, 0.4776], ["N", 0.8333, 1.0, 0.4776], ["N", 0.6667, 0.1667, 0.4776], ["N", 0.8333, 0.5, 0.4776], ["N", 0.0, 0.8333, 0.4776], ["N", 1.0, 0.3333, 0.4776], ["Ga", 0.1667, 0.6667, 0.4356], ["Ga", 0.3333, 1.0, 0.4356], ["Ga", 0.1667, 0.1667, 0.4356], ["Ga", 0.3333, 0.5, 0.4356], ["Ga", 0.5, 0.8333, 0.4356], ["Ga", 0.5, 0.3333, 0.4356], ["Ga", 0.6667, 0.6667, 0.4356], ["Ga", 0.8333, 1.0, 0.4356], ["Ga", 0.6667, 0.1667, 0.4356], ["Ga", 0.8333, 0.5, 0.4356], ["Ga", 0.0, 0.8333, 0.4356], ["Ga", 1.0, 0.3333, 0.4356], ["N", 0.0, 0.5, 0.4218], ["N", 0.1667, 0.8333, 0.4218], ["N", 0.0, 0.0, 0.4218], ["N", 0.1667, 0.3333, 0.4218], ["N", 0.3333, 0.6667, 0.4218], ["N", 0.3333, 0.1667, 0.4218], ["N", 0.5, 0.5, 0.4218], ["N", 0.6667, 0.8333, 0.4218], ["N", 0.5, 0.0, 0.4218], ["N", 0.6667, 0.3333, 0.4218], ["N", 0.8333, 0.6667, 0.4218], ["N", 0.8333, 0.1667, 0.4218], ["Ga", 0.0, 0.5, 0.3797], ["Ga", 0.1667, 0.8333, 0.3797], ["Ga", 0.0, 0.0, 0.3797], ["Ga", 0.1667, 0.3333, 0.3797], ["Ga", 0.3333, 0.6667, 0.3797], ["Ga", 0.3333, 0.1667, 0.3797], ["Ga", 0.5, 0.5, 0.3797], ["Ga", 0.6667, 0.8333, 0.3797], ["Ga", 0.5, 0.0, 0.3797], ["Ga", 0.6667, 0.3333, 0.3797], ["Ga", 0.8333, 0.6667, 0.3797], ["Ga", 0.8333, 0.1667, 0.3797], ["N", 0.1667, 0.6667, 0.366], ["N", 0.3333, 1.0, 0.366], ["N", 0.1667, 0.1667, 0.366], ["N", 0.3333, 0.5, 0.366], ["N", 0.5, 0.8333, 0.366], ["N", 0.5, 0.3333, 0.366], ["N", 0.6667, 0.6667, 0.366], ["N", 0.8333, 1.0, 0.366], ["N", 0.6667, 0.1667, 0.366], ["N", 0.8333, 0.5, 0.366], ["N", 0.0, 0.8333, 0.366], ["N", 1.0, 0.3333, 0.366], ["H", 0.3333, 1.0, 0.3441], ["H", 0.1667, 0.1667, 0.3441], ["H", 0.3333, 0.5, 0.3441], ["H", 0.5, 0.8333, 0.3441], ["H", 0.6667, 0.6667, 0.3441], ["H", 0.6667, 0.1667, 0.3441], ["H", 0.8333, 0.5, 0.3441], ["H", 0.0, 0.8333, 0.3441], ["H", 1.0, 0.3333, 0.3441], ["Ga", 0.9878, 0.4941, 0.0004], ["Ga", 0.1667, 0.8332, 0.0019], ["Ga", 0.0076, 0.0101, 0.9994], ["Ga", 0.168, 0.3356, 0.9994], ["Ga", 0.3354, 0.6745, 0.0032], ["Ga", 0.3336, 0.1673, 0.0039], ["Ga", 0.5018, 0.5043, 0.0015], ["Ga", 0.6757, 0.8471, 0.9989], ["Ga", 0.51, 0.9946, 0.9951], ["Ga", 0.666, 0.3328, 0.0008], ["Ga", 0.8317, 0.6686, 0.002], ["Ga", 0.8375, 0.1683, 0.995], ["N", 0.1588, 0.6612, 0.0139], ["N", 0.3374, 0.9988, 0.013], ["N", 0.1712, 0.1735, 0.0151], ["N", 0.3335, 0.5037, 0.0131], ["N", 0.5012, 0.8339, 0.0162], ["N", 0.5029, 0.3374, 0.0148], ["N", 0.6672, 0.6738, 0.0135], ["N", 0.8423, 0.0098, 0.0133], ["N", 0.6703, 0.1671, 0.0112], ["N", 0.8268, 0.4996, 0.0152], ["N", 0.0014, 0.8381, 0.0136], ["N", 0.0002, 0.3335, 0.0129], ["Ga", 0.1649, 0.6652, 0.056], ["Ga", 0.3353, 0.9992, 0.0553], ["Ga", 0.1664, 0.1675, 0.0563], ["Ga", 0.3327, 0.5, 0.0557], ["Ga", 0.5009, 0.8346, 0.0565], ["Ga", 0.5014, 0.3344, 0.0564], ["Ga", 0.6667, 0.6688, 0.0556], ["Ga", 0.8346, 0.0021, 0.055], ["Ga", 0.6674, 0.1653, 0.0542], ["Ga", 0.8323, 0.4995, 0.0565], ["Ga", 0.0003, 0.8348, 0.0557], ["Ga", 0.9991, 0.3321, 0.0549], ["N", 0.0, 0.5, 0.0696], ["N", 0.1667, 0.8333, 0.0696], ["N", 0.0, 0.0, 0.0696], ["N", 0.1667, 0.3333, 0.0696], ["N", 0.3333, 0.6667, 0.0696], ["N", 0.3333, 0.1667, 0.0696], ["N", 0.5, 0.5, 0.0696], ["N", 0.6667, 0.8333, 0.0696], ["N", 0.5, 0.0, 0.0696], ["N", 0.6667, 0.3333, 0.0696], ["N", 0.8333, 0.6667, 0.0696], ["N", 0.8333, 0.1667, 0.0696], ["Ga", 0.0, 0.5, 0.1116], ["Ga", 0.1667, 0.8333, 0.1116], ["Ga", 0.0, 0.0, 0.1116], ["Ga", 0.1667, 0.3333, 0.1116], ["Ga", 0.3333, 0.6667, 0.1116], ["Ga", 0.3333, 0.1667, 0.1116], ["Ga", 0.5, 0.5, 0.1116], ["Ga", 0.6667, 0.8333, 0.1116], ["Ga", 0.5, 0.0, 0.1116], ["Ga", 0.6667, 0.3333, 0.1116], ["Ga", 0.8333, 0.6667, 0.1116], ["Ga", 0.8333, 0.1667, 0.1116], ["N", 0.1667, 0.6667, 0.1254], ["N", 0.3333, 1.0, 0.1254], ["N", 0.1667, 0.1667, 0.1254], ["N", 0.3333, 0.5, 0.1254], ["N", 0.5, 0.8333, 0.1254], ["N", 0.5, 0.3333, 0.1254], ["N", 0.6667, 0.6667, 0.1254], ["N", 0.8333, 1.0, 0.1254], ["N", 0.6667, 0.1667, 0.1254], ["N", 0.8333, 0.5, 0.1254], ["N", 0.0, 0.8333, 0.1254], ["N", 1.0, 0.3333, 0.1254], ["Ga", 0.1667, 0.6667, 0.1675], ["Ga", 0.3333, 1.0, 0.1675], ["Ga", 0.1667, 0.1667, 0.1675], ["Ga", 0.3333, 0.5, 0.1675], ["Ga", 0.5, 0.8333, 0.1675], ["Ga", 0.5, 0.3333, 0.1675], ["Ga", 0.6667, 0.6667, 0.1675], ["Ga", 0.8333, 1.0, 0.1675], ["Ga", 0.6667, 0.1667, 0.1675], ["Ga", 0.8333, 0.5, 0.1675], ["Ga", 0.0, 0.8333, 0.1675], ["Ga", 1.0, 0.3333, 0.1675], ["N", 0.0, 0.5, 0.1812], ["N", 0.1667, 0.8333, 0.1812], ["N", 0.0, 0.0, 0.1812], ["N", 0.1667, 0.3333, 0.1812], ["N", 0.3333, 0.6667, 0.1812], ["N", 0.3333, 0.1667, 0.1812], ["N", 0.5, 0.5, 0.1812], ["N", 0.6667, 0.8333, 0.1812], ["N", 0.5, 0.0, 0.1812], ["N", 0.6667, 0.3333, 0.1812], ["N", 0.8333, 0.6667, 0.1812], ["N", 0.8333, 0.1667, 0.1812], ["Ga", 0.0, 0.5, 0.2233], ["Ga", 0.1667, 0.8333, 0.2233], ["Ga", 0.0, 0.0, 0.2233], ["Ga", 0.1667, 0.3333, 0.2233], ["Ga", 0.3333, 0.6667, 0.2233], ["Ga", 0.3333, 0.1667, 0.2233], ["Ga", 0.5, 0.5, 0.2233], ["Ga", 0.6667, 0.8333, 0.2233], ["Ga", 0.5, 0.0, 0.2233], ["Ga", 0.6667, 0.3333, 0.2233], ["Ga", 0.8333, 0.6667, 0.2233], ["Ga", 0.8333, 0.1667, 0.2233], ["N", 0.1667, 0.6667, 0.237], ["N", 0.3333, 1.0, 0.237], ["N", 0.1667, 0.1667, 0.237], ["N", 0.3333, 0.5, 0.237], ["N", 0.5, 0.8333, 0.237], ["N", 0.5, 0.3333, 0.237], ["N", 0.6667, 0.6667, 0.237], ["N", 0.8333, 1.0, 0.237], ["N", 0.6667, 0.1667, 0.237], ["N", 0.8333, 0.5, 0.237], ["N", 0.0, 0.8333, 0.237], ["N", 1.0, 0.3333, 0.237], ["H", 0.3333, 1.0, 0.259], ["H", 0.1667, 0.1667, 0.259], ["H", 0.3333, 0.5, 0.259], ["H", 0.5, 0.8333, 0.259], ["H", 0.6667, 0.6667, 0.259], ["H", 0.6667, 0.1667, 0.259], ["H", 0.8333, 0.5, 0.259], ["H", 0.0, 0.8333, 0.259], ["H", 1.0, 0.3333, 0.259], ["P", 0.0275, 0.9856, 0.731], ["Hf", 0.6408, 0.3665, 0.7949], ["Hf", 0.107, 0.6422, 0.894], ["O", 0.821, 0.8404, 0.9086], ["O", 0.3607, 0.2097, 0.964], ["Hf", 0.5126, 0.0494, 0.7062], ["O", 0.1946, 0.5349, 0.88], ["O", 0.2783, 0.2156, 0.8813], ["Hf", 0.1495, 0.9523, 0.6682], ["O", 0.8645, 0.2053, 0.8829], ["O", 0.3636, 0.7015, 0.6421], ["O", 0.006, 0.4712, 0.7853], ["O", 0.1019, 0.2447, 0.8477], ["O", 0.3383, 0.2883, 0.6832], ["O", 0.3867, 0.3799, 0.7382], ["O", 0.93, 0.4478, 0.9077], ["O", 0.4105, 0.8531, 0.6856], ["O", 0.4979, 0.9733, 0.6401], ["O", 0.543, 0.6847, 0.9252], ["O", 0.1627, 0.0501, 0.7489], ["O", 0.9134, 0.4383, 0.9635], ["O", 0.3136, 0.9205, 0.7901], ["O", 0.649, 0.0255, 0.9076], ["O", 0.7127, 0.4899, 0.7586], ["O", 0.1754, 0.401, 0.6373], ["O", 0.6425, 0.5202, 0.918], ["O", 0.9495, 0.2243, 0.7947], ["O", 0.8169, 0.7608, 0.7825], ["O", 0.5488, 0.6417, 0.7483], ["O", 0.3048, 0.0144, 0.6962], ["O", 0.3736, 0.5566, 0.706], ["Hf", 0.5722, 0.3936, 0.6734], ["P", 0.9087, 0.3104, 0.776], ["O", 0.8355, 0.9901, 0.685], ["O", 0.0948, 0.0489, 0.7004], ["O", 0.1386, 0.8146, 0.8701], ["P", 0.2372, 0.7412, 0.9461], ["Hf", 0.3199, 0.1863, 0.7194], ["O", 0.9372, 0.9848, 0.8661], ["Hf", 0.008, 0.3442, 0.9347], ["O", 0.0007, 0.7458, 0.6726], ["P", 0.4743, 0.5224, 0.8281], ["O", 0.7979, 0.6303, 0.6398], ["O", 0.3954, 0.8224, 0.8418], ["O", 0.5202, 0.4616, 0.8039], ["Hf", 0.9051, 0.1735, 0.7106], ["O", 0.4686, 0.9875, 0.7462], ["Hf", 0.2641, 0.415, 0.6733], ["O", 0.2787, 0.8067, 0.9164], ["O", 0.6265, 0.3211, 0.9579], ["O", 0.567, 0.6845, 0.8259], ["Hf", 0.8838, 0.8465, 0.8191], ["O", 0.473, 0.0616, 0.9584], ["O", 0.647, 0.2338, 0.8877], ["Hf", 0.1465, 0.0121, 0.8692], ["Hf", 0.9642, 0.8466, 0.9403], ["Hf", 0.7486, 0.6653, 0.7464], ["O", 0.3215, 0.4856, 0.8291], ["Hf", 0.2131, 0.2028, 0.93], ["O", 0.8077, 0.9757, 0.82], ["P", 0.8043, 0.8476, 0.8759], ["O", 0.9703, 0.5405, 0.6434], ["O", 0.5626, 0.9823, 0.795], ["O", 0.6212, 0.9358, 0.9695], ["O", 0.3525, 0.7576, 0.9662], ["O", 0.085, 0.9286, 0.826], ["Hf", 0.8193, 0.5057, 0.9338], ["Hf", 0.2442, 0.8556, 0.8313], ["P", 0.379, 0.8389, 0.6537], ["O", 0.6699, 0.8501, 0.8719], ["O", 0.8549, 0.6562, 0.9632], ["P", 0.8343, 0.9872, 0.6528], ["O", 0.439, 0.2014, 0.9177], ["O", 0.6683, 0.0738, 0.8523], ["O", 0.0784, 0.0342, 0.9618], ["O", 0.4755, 0.4716, 0.646], ["O", 0.1137, 0.9984, 0.9117], ["P", 0.893, 0.6029, 0.6602], ["O", 0.7123, 0.135, 0.7028], ["O", 0.8026, 0.8613, 0.9605], ["O", 0.7931, 0.5053, 0.683], ["O", 0.3421, 0.0573, 0.8529], ["O", 0.9368, 0.3025, 0.7445], ["O", 0.7019, 0.8602, 0.6409], ["O", 0.1086, 0.276, 0.9077], ["O", 0.9417, 0.3902, 0.8364], ["P", 0.4804, 0.1949, 0.9484], ["O", 0.0943, 0.6481, 0.824], ["P", 0.5203, 0.5358, 0.9299], ["O", 0.1472, 0.5846, 0.9383], ["Hf", 0.5857, 0.8803, 0.8313], ["O", 0.1625, 0.3263, 0.9597], ["O", 0.9664, 0.9768, 0.6426], ["P", 0.462, 0.0166, 0.7789], ["O", 0.3811, 0.4294, 0.9154], ["O", 0.2386, 0.8364, 0.6451], ["O", 0.1525, 0.8042, 0.9611], ["O", 0.4796, 0.4538, 0.8581], ["O", 0.8504, 0.1259, 0.641], ["Hf", 0.9146, 0.1859, 0.8387], ["Hf", 0.4818, 0.2486, 0.8689], ["O", 0.4915, 0.1682, 0.78], ["P", 0.4695, 0.5295, 0.7254], ["O", 0.2441, 0.0808, 0.6375], ["Hf", 0.6757, 0.8895, 0.9336], ["O", 0.9619, 0.6886, 0.9148], ["O", 0.5893, 0.2976, 0.8347], ["O", 0.0836, 0.3046, 0.6928], ["O", 0.5946, 0.542, 0.707], ["O", 0.942, 0.8271, 0.7292], ["O", 0.8094, 0.735, 0.8574], ["O", 0.7606, 0.2763, 0.7821], ["O", 0.8382, 0.5229, 0.8126], ["O", 0.615, 0.3051, 0.6424], ["Hf", 0.2532, 0.3963, 0.8713], ["O", 0.869, 0.1769, 0.955], ["P", 0.7047, 0.1351, 0.8837], ["P", 0.9677, 0.5094, 0.8161], ["O", 0.5069, 0.5074, 0.9621], ["O", 0.521, 0.2404, 0.7072], ["O", 0.9358, 0.0485, 0.7388]]}, "definitions": "The barrier for holes is the channel's valence edge less the insulator's, and that for electrons is the insulator's conduction edge less the channel's. By our own rule, the glass's valence edge passes over one filled level for every 20 anions, which in oxides usually puts it 0.2 to 0.7 eV under the highest, and with nitrogen can put it further. Its conduction edge passes over up to as many empty levels that are spread over fewer than ten atoms.", "run_times": ["r²SCAN and HSE06 on the channel's crystal (4 atoms): 11 s on 16 vCPUs (Intel Xeon).", "melt, quench and vibrations of the glass with PET-MAD, 6 runs (96 atoms): 1,953 to 2,842 s each on 4 vCPUs (AMD EPYC).", "r²SCAN relaxation of the glass in the DFT code, 6 runs (96 atoms): 174 to 412 s each on 16 vCPUs (AMD EPYC, Intel Xeon).", "levels of the glass in the DFT code, once with HSE06 and twice with dielectric-dependent PBE0, 6 runs (96 atoms): 383 to 641 s each on 16 vCPUs (AMD EPYC, Intel Xeon).", "melt and quench of the insulator on the channel with PET-MAD, 10 runs (289 atoms): 849 to 1,989 s each on 16 vCPUs (AMD EPYC, Intel Xeon).", "r²SCAN relaxation of the stack in the DFT code, 10 runs (379 atoms): 580 to 1,267 s each on 16 vCPUs (Intel Xeon)."]}